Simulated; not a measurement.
{"formula": "C6H8Cl2O4Pb2", "space_group": "P2_1/c", "property": "effective masses", "method": {"name": "r²SCAN+rVV10 without spin–orbit coupling or phonons, as the bare bands' conductivity masses, averaged over each edge's carriers at 300 K", "program": "The DFT code and BoltzTraP2 26.3.1", "known_error": "Without spin–orbit coupling, masses in compounds of Tl, Pb, Bi, Po or At can be far off, and in our tests on two lead chalcogenides were about four times the measured ones or more."}, "notes": ["A carrier's mass is the harmonic mean over directions.", "The distance to the next band is the least at one k-point, among the states within 0.1 eV of the edge.", "Spin–orbit coupling on its heavy atoms can change the masses markedly.", "Coordinates of k are in the reciprocal axes of the conventional cell.", "The remaining notes are on the crystal's structure and ground state.", "The gap in r²SCAN+rVV10 is typically 20 to 30% too narrow, by our tests.", "With spin–orbit coupling a gap in r²SCAN+rVV10 is usually too narrow, so it needn't be nearer the real one than the gap without."], "caution": "Some of these results are doubtful; see the notes after them.", "values": {"electron_mass_mₑ": 1.2, "electron_masses_by_direction_mₑ": {"at 4° from c": 0.57, "at 4° from the normal to the bc plane": 1.6, "along b": 13}, "electron_density_of_states_mass_mₑ": 1.9, "effective_density_of_conduction_states_at_300_K_per_cm3": 6.4e+19, "conduction_bottom_at": "Γ", "distance_to_the_next_conduction_band_eV": 0.0, "hole_mass_mₑ": 1.6, "hole_masses_by_direction_mₑ": {"at 2° from c": 0.68, "along b": 4.0, "at 2° from the normal to the bc plane": 9.6}, "hole_density_of_states_mass_mₑ": 3.4, "effective_density_of_valence_states_at_300_K_per_cm3": 1.6e+20, "valence_top_at": "near k = (0.1, 0, −0.52)", "distance_to_the_next_valence_band_eV": 0.0}, "structure": {"cell": {"a": 4.166, "b": 27.724, "c": 5.542, "beta": 129.88}, "sites": [["Pb", "4e", -0.026, 0.1751, 0.1742], ["H", "4e", 0.0305, 0.5412, 0.1987], ["H", "4e", 0.1396, 0.5397, 0.7013], ["H", "4e", 0.2511, 0.0701, 0.8261], ["H", "4e", 0.4563, 0.5141, 0.2602], ["C", "4e", 0.0728, 0.5576, 0.8408], ["C", "4e", 0.1257, 0.5231, 0.0775], ["C", "4e", 0.3364, 0.6025, 0.9782], ["O", "4e", 0.4506, 0.6219, 0.8367], ["O", "4e", 0.4482, 0.6195, 0.2349], ["Cl", "4e", 0.0877, 0.2133, 0.7309]], "relaxed_in": "r²SCAN+rVV10", "starting_structure": "a measured one from the Crystallography Open Database"}, "ground_state": {"method": "r²SCAN+rVV10", "program": "dft", "energy_above_hull_meV_per_atom": 83, "magnetic_order": "none"}, "notes_on_the_results": {"notes": ["With spin–orbit coupling the conduction bottom is at a point near k = (0.42, 0, −0.41), so the electrons' masses may differ from these."]}, "run_times": {"this_property": ["r²SCAN+rVV10 single point with band energies, 7 runs (44 atoms, 28 k-points): from 11 s (bands at 1 k-point) to 67 s (bands at 320 k-points) on 16 vCPUs (AMD EPYC), summing to 4.1 min.", "BoltzTraP2, band interpolation and Boltzmann transport (44 atoms, 8 bands, 628 irreducible k-points): 15 s on 4 vCPUs (Intel Xeon).", "Together these used 67 vCPU-minutes."]}}